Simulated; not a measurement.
{"formula": "Ca2PtGa3", "space_group": "P6_3/mmc", "property": "Bader charges", "method": {"name": "r²SCAN, with Bader's analysis of the density", "program": "our DFT code", "known_error": "In our tests on over 100 crystals, our DFT code's and VASP's mean charges of an element differed by 0.01 e in the median, and by about 0.3 e at most, in perchlorates, where our DFT code's match a calculation with all the electrons."}, "notes": ["A Bader charge is not an oxidation state: in a salt it's usually smaller, and in an alloy it also counts how the atoms share the space.", "Our own script averages the atoms' charges, and gives any maximum of the density on a bond between two like atoms of a non-metal or metalloid to those atoms.", "Electrons between the atoms, as in an electride, count as an atom's unless the density has a maximum there.", "The values leave out spin–orbit coupling."], "caution": "The crystal's structure or ground state is in some doubt; see the notes after the results.", "structure": {"cell": {"a": 5.533, "c": 8.656}, "sites": [["Ca", "4f", "1/3", "2/3", 0.056], ["Pt", "2a", 0, 0, 0], ["Ga", "6h", 0.8347, 0.6694, 0.25]], "relaxed_in": "r²SCAN", "starting_structure": "a calculated one from the Alexandria database"}, "values": {"mean_charges_e": {"Ca": 1.33, "Pt": -1.61, "Ga": -0.35}, "mean_basin_volumes_Å3": {"Ca": 13.7, "Pt": 27.0, "Ga": 20.2}}, "ground_state": {"method": "r²SCAN", "program": "our DFT code", "energy_above_hull_meV_per_atom": 16, "magnetic_order": "none"}, "notes_on_the_results": {"notes": ["The remaining notes are on the crystal's structure and ground state.", "Another structure of this formula, one from Alexandria in space group Cm, lies 13 meV per atom below the crystal."]}, "run_times": {"this_property": ["Our DFT code, r²SCAN single point with Bader charges (12 atoms, 486 k-points): 25 s on 4 vCPUs (AMD EPYC)."]}}